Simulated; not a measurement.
{"formula": "IrCuSn2", "space_group": "P-3m1", "property": "Mössbauer parameters", "of": {"nucleus": "193Ir"}, "method": {"name": "r²SCAN", "program": "dft", "known_error": "These runs use's own PAW data, which differ from the ground state's."}, "notes": ["Spin–orbit coupling is left out, which can move the gradients at and beside Ir and Sn. In our tests it moved some heavy elements' by next to nothing, and Bi's in Bi₂Se₃ by over half."], "values": {"sites": {"Ir": {"isomer_shift_mm_per_s": 0.2, "quadrupole_splitting_mm_per_s": -2.58, "Vzz_1e21_V_per_m2": -16.8, "asymmetry": 0, "Vzz_axis": "along c (towards a neighbouring Cu)"}}}, "structure": {"cell": {"a": 4.113, "c": 5.24}, "sites": [["Ir", "1a", 0, 0, 0], ["Cu", "1b", 0, 0, 0.5], ["Sn", "2d", "1/3", "2/3", 0.2411]], "relaxed_in": "r²SCAN", "starting_structure": "a calculated one from the Open Quantum Materials Database"}, "ground_state": {"method": "r²SCAN", "program": "dft", "energy_above_hull_meV_per_atom": 74, "magnetic_order": "none"}, "notes_on_the_results": {"notes": ["The parameters are for atoms at rest. Velocities are for the γ ray of 73 keV. The splitting has the sign of eQVzz, for the ground level's tabulated quadrupole moment Q of +751 mb (Stone, IAEA, INDC(NDS)-0833, 2021).", "By Löwdin's projections in the DFT code, Ir's d orbitals hold 8.27 electrons, and dxy + dx²−y² − (dxz + dyz)/2 − dz² is +0.09, with z along the axis of Vzz. These counts move charge from anions to cations, so they compare only between sites with like neighbours, and to about 0.03 electron. A positive imbalance makes Vzz more positive, but uneven p orbitals, which aren't counted, often outweigh it.", "The isomer shift is against Ir metal, from the density at the nucleus by a straight line that is fitted to the measured shifts of 7 sites. So few sites make the known error itself unsure, and five of them are complex ions, which we calculated in salts of our own choice."]}, "run_times": {"this_property": ["r²SCAN single point with electric field gradients (4 atoms, 13,122 k-points): 2.4 min on 4 vCPUs (Intel Xeon).", "r²SCAN single point with electric field gradients on a coarser k-mesh as a check (4 atoms, 6,174 k-points): 64 s on 4 vCPUs (Intel Xeon).", "r²SCAN single point (4 atoms, 3,328 k-points): 26 s on 4 vCPUs (AMD EPYC).", "Together these used 16 vCPU-minutes."]}}